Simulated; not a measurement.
{"formula": "LaRu2PdGa4", "space_group": "R-3m", "property": "optical response and colour of a metal", "method": {"name": "r²SCAN", "program": "dft", "known_error": "In our tests on 21 metals, its reflectance near 633 nm missed the measured one by 4 percentage points in the median, but by 19 to 28 in copper, TiN and AuAl₂, and in an earlier test by 38 in VN."}, "notes": ["The spectrum is that of independent particles, without local fields or spin–orbit coupling. The free electrons' damping isn't calculated, but taken as 0.1 eV. The transitions between bands are smeared by 0.1 eV, and their lifetimes, which would smooth peaks and dips, are left out.", "A reflectance is a flat surface's at normal incidence, and the colour is that of its mirror reflection in daylight. They and ε are means over polarisations. The film is free-standing and has that mean ε, and the sunlight is AM1.5G. The sphere is far smaller than the wavelength, and a value for a range is a mean over photon energy. The dip is the lowest clear local minimum from 390 to 750 nm, and its place is only rough.", "r²SCAN misplaces the f levels of La, so the transitions from or to them are unreliable.", "The lowest plasmon is taken as the first energy at which ε₁ rises through zero with an ε₂ under 2, or under 5 if that zero is sharp. The strongest peak of energy loss can lie far higher. Over 8 eV ε₁ often grazes zero, so the plasmon can be many eV wide, and another zero could have counted. Its energy hasn't been tested against measurement."], "values": {"unscreened_plasma_energy_of_free_electrons_eV": 4.22, "least_unscreened_plasma_energy_over_polarisations_eV": 2.42, "polarisation_of_plasmon_and_onset": "across c", "lowest_plasmon_eV": 14.72, "interband_onset_eV": null, "reflectance_percent": {"450 nm": 47, "550 nm": 48, "633 nm": 51, "650 nm": 52}, "permittivity_at_633_nm": {"ε1": -1.6, "ε2": 15}, "dip_in_reflectance": {"wavelength_nm": 400, "reflectance_percent": 44}, "interband_ε2": {"0.5 eV": 51, "0.75 eV": 34, "1 eV": 29, "1.25 eV": 27, "1.5 eV": 19, "2 eV": 15, "3 eV": 11, "5 eV": 6.3}, "plasmonic_quality_−ε1/ε2_at_633_nm": 0.11, "colour_CIELAB": {"L*": 75, "a*": 2, "b*": 1, "C*": 3}, "sunlight_absorbed_by_an_opaque_piece_percent": 43, "daylight_through_a_10_nm_film_percent": 31, "width_of_hyperbolic_range_eV": 0.0, "absorption_of_a_small_sphere_in_water_um2_per_um3": {"400 to 700 nm": 18, "700 to 1350 nm": 6.2}, "mean_interband_ε2_from_800_to_2500_nm": 31}, "structure": {"cell": {"a": 4.253, "c": 26.832}, "sites": [["La", "3a", 0, 0, 0], ["Ru", "6c", 0, 0, 0.2287], ["Pd", "3b", 0, 0, 0.5], ["Ga", "6c", 0, 0, 0.1297], ["Ga", "6c", 0, 0, 0.405]], "relaxed_in": "r²SCAN", "starting_structure": "a calculated one from the Alexandria database"}, "ground_state": {"method": "r²SCAN", "program": "dft", "energy_above_hull_meV_per_atom": 102, "magnetic_order": "none"}, "notes_on_the_results": {"notes": ["The free electrons' plasma energy is 4.22 eV (4.9 across c and 2.4 along c). The plasmon is given for light polarised across c, where the crystal conducts best. That polarisation's ε₁ first rises through zero at 4.08 eV, but with an ε₂ of 5.8 that is too damped to count as a plasmon. The lowest zero that is sharp, or has little loss, is the plasmon at 14.72 eV.", "Up to 8 eV, the mean ε₂ of the transitions between bands has a local peak of 9.0 at 7.0 eV. For light polarised across c, the ε₂ of the transitions between bands is already over 1 at 0.3 eV, the lowest energy that is looked at, so no onset is given. A clear window, in which it stays under 1 just above the plasmon, is looked for only where the plasmon lies under 5 eV.", "At 633 nm, by axis, ε is −3.0 + 17i across c and 1.1 + 12i along c. Depending on the polarisation, it reflects 54% across c and 44% along c, a contrast of 11 points by the unrounded values.", "Between 0.5 and 5 eV, a small sphere of it in water absorbs with its most prominent peak at 3.97 eV, where its cross-section for each volume is 53 μm² per μm³ and ε is −0.73 + 6.1i for the polarisation that absorbs most. The sphere's plasmon needs ε₁ near −3.5 and a small ε₂.", "From 1.78 eV to 4.07 eV, ε₁ is negative for one polarisation and positive for another, and that is the widest of several such stretches. But to count as hyperbolic it has to be larger in size than ε₂ in both, and no such range is 0.05 eV wide. Within that stretch it comes nearest at 3.30 eV, where ε is −4.1 + 11i across c and 3.9 + 11i along c."]}, "run_times": {"this_property": ["r²SCAN single point with independent-particle optics (8 atoms, 400 k-points, 127 bands, k·p interpolation between the k-points): 72 s on 4 vCPUs (Intel Xeon)."]}}